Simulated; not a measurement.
{"material": "GaN with Lu on 33.3% of the cation sites, as a (0001) film at -2% biaxial strain", "series": ["GaN with 16 X on cation sites, in a cell of 48 formula units, as a film at -2% strain: the element X changes", "GaN with n Lu on cation sites, in a cell of 48 formula units, as a film at -2% strain: the number n changes", "GaN with 16 Lu on cation sites, in a cell of 48 formula units, as a film: the strain changes"], "method": "Plane-wave PAW DFT in our DFT code, with static nuclei, in a neutral periodic cell of 48 formula units, Ga32Lu16N48. Structures were searched with the learned potential PET-MAD, which also proposed the steps, and relaxed on r²SCAN+rVV10's forces at the k-point (¼, ¼, ¼). Values in r²SCAN, PBEsol and LDA are each relaxed again in that functional, on its own lattice, and HSE06's are single points on the r²SCAN+rVV10 structures. Energies, gaps and charges are taken on four k-points that include Γ, after a search for lower electronic states, which also tries spin in the main method, and in the others if the gap is narrow. A gap is between the last filled and the first empty level there, a defect's included. The smooth cutoff is centred at 570 eV, or 510 eV in HSE06. The film is a bulk cell with no surfaces, whose plane is held at this strain from the same composition's stress-free wurtzite phase (positive is tensile). Its height is free. The cations are in one fixed quasi-random arrangement. Coordinations are Hoppe's effective ones, with their weighted bond lengths. The layered structure is the wurtzite's own cell, relaxed with each column's mean buckling held at zero, so it needn't be a minimum. Two cells' levels are lined up by the mean electrostatic potential at their N atoms. There is no vibrational, surface or interface energy.", "known_errors": ["The checks against measurements give mean differences, for r²SCAN+rVV10 unless another method is named. Our marks were set beforehand. A value's is in brackets, and changes between compositions or stresses have to be within 50% of their size, with 80% going the right way.", "The lattice constant a, against AlScN and GaScN films: 0.8% off on 13 values (mark 1%); the changes are 31% off; 9 of 9 go the right way. This met our marks.", "The ratio c/a, against AlScN, AlBN, GaScN and ZnMgO films: 0.9% off on 20 values (mark 1.5%); the changes are 33% off; 12 of 12 go the right way. This met our marks.", "The HSE06 gap, against AlScN, AlBN, AlYN and ZnMgO films: 12% off on 13 values (mark 10%); the changes are 39% off; 7 of 8 go the right way. This missed our marks.", "The dopant's share past which rock salt is lower than wurtzite, against where it first appears in films: 33% off on 4 values (mark 25%). This missed our marks. It's 49% against 35 to 40% in AlScN, 37% against 58% in ZnMgO, and 19% against 30% in AlCrN.", "Other dopants weren't checked, nor the effects of vacancies or strain.", "VASP's r²SCAN+rVV10 differs by 1% on 7 energies (of 339 meV per formula unit on average).", "In undoped crystals, on 33 energies (of 350 meV per formula unit on average), the differences from the RPA are 3% for r²SCAN+rVV10, 5% for r²SCAN, 9% for PBEsol, 6% for LDA and 4% for HSE06.", "A doped cell's stress-free phases are searched twice, the second time harder. So a lower form may remain.", "Another quasi-random arrangement of the dopants changed 36 energies between phases by 5% on average, and 27 meV per formula unit at most."], "energy_over_the_wurtzite_phase_meV_per_formula_unit": {"layered hexagonal (held flat)": {"r²SCAN+rVV10": 445.9, "r²SCAN": 433.0, "PBEsol": 422.9, "LDA": 446.3, "HSE06": 444.3, "methods_agree_on_the_sign": "yes"}}, "lowest_of_these": {"r²SCAN+rVV10": "wurtzite", "r²SCAN": "wurtzite", "PBEsol": "wurtzite", "LDA": "wurtzite", "HSE06": "wurtzite"}, "changes": {"from": "GaN with Lu on 33.3% of the cation sites, as a (0001) film at 0% biaxial strain", "the layered hexagonal (held flat) phase's energy over the wurtzite phase's, in meV per formula unit": {"r²SCAN+rVV10": 103.4, "r²SCAN": 90.7, "PBEsol": 99.2, "LDA": 108.1, "HSE06": 85.5, "methods_agree_on_the_sign": "yes"}, "the wurtzite phase's gap, in eV": {"r²SCAN+rVV10": 0.14, "r²SCAN": 0.15, "PBEsol": 0.13, "LDA": 0.11, "HSE06": 0.17, "methods_agree_on_the_sign": "yes"}, "the wurtzite phase's last filled and first empty levels, in eV": {"HSE06": [-0.08, 0.08]}}, "phases": {"wurtzite": {"search": "PET-MAD relaxed 17 starts, of which 17 kept this phase, and r²SCAN+rVV10 refined 1.", "r²SCAN+rVV10": {"a_A": 3.291, "c_A": 5.372, "c_over_a": 1.633, "mean_u": 0.3784, "least_and_most_buckling_of_a_column_A": [0.46, 0.76], "volume_per_cation_site_A3": 25.19, "by_element": {"Ga": {"coordination": 4.0, "bond_A": 1.954, "bader_charge_e": 1.63}, "Lu": {"coordination": 4.0, "bond_A": 2.152, "bader_charge_e": 1.93}, "N": {"coordination": 3.7, "bond_A": 1.997, "bader_charge_e": -1.73}}, "mean_stress_in_the_plane_GPa": -5.6}, "r²SCAN": {"a_A": 3.298, "c_A": 5.387}, "PBEsol": {"a_A": 3.292, "c_A": 5.377}, "LDA": {"a_A": 3.26, "c_A": 5.328}, "gap_eV": {"r²SCAN+rVV10": 2.56, "r²SCAN": 2.57, "PBEsol": 2.12, "LDA": 2.31, "HSE06": 3.39}}, "layered hexagonal (held flat)": {"r²SCAN+rVV10": {"a_A": 3.291, "c_A": 5.43, "c_over_a": 1.65, "mean_u": 0.5, "least_and_most_buckling_of_a_column_A": [0.0, 0.0], "volume_per_cation_site_A3": 25.46, "by_element": {"Ga": {"coordination": 3.1, "bond_A": 1.855, "bader_charge_e": 1.62}, "Lu": {"coordination": 4.1, "bond_A": 2.14, "bader_charge_e": 1.94}, "N": {"coordination": 2.9, "bond_A": 1.906, "bader_charge_e": -1.73}}, "mean_stress_in_the_plane_GPa": -18.1}, "r²SCAN": {"a_A": 3.298, "c_A": 5.542}, "PBEsol": {"a_A": 3.292, "c_A": 5.454}, "LDA": {"a_A": 3.26, "c_A": 5.373}, "gap_eV": {"r²SCAN+rVV10": 1.93, "r²SCAN": 1.84, "PBEsol": 1.49, "LDA": 1.69, "HSE06": 2.71}, "last_filled_and_first_empty_levels'_shifts_from_the_wurtzite_phase_eV": {"HSE06": [0.54, -0.14]}}}, "r²SCAN+rVV10_structure_of_the_wurtzite_phase": {"cell_A": [[9.872, 0.0, 0.0], [0.0, 11.399, 0.0], [0.0, 0.0, 10.744]], "fractional_positions": {"Ga": "0.9981 0.0112 0.9956; 0.1672 0.2434 0.9981; 0.9974 0.1595 0.2470; 0.9932 0.0086 0.5016; 0.1528 0.2545 0.5014; 0.9942 0.1698 0.7493; 0.1637 0.4135 0.7506; 0.9925 0.6702 0.2607; 0.1558 0.9250 0.2577; 0.9912 0.4961 0.5112; 0.9938 0.6681 0.7442; 0.1589 0.9204 0.7486; 0.3330 0.1696 0.2608; 0.5079 0.4085 0.2559; 0.5126 0.2496 0.4956; 0.3355 0.4947 0.0077; 0.5009 0.7479 0.9951; 0.5132 0.9208 0.2581; 0.5128 0.7503 0.5054; 0.5055 0.9128 0.7423; 0.8312 0.2463 0.9932; 0.6727 0.1606 0.2594; 0.6764 0.9972 0.5016; 0.8334 0.2484 0.5045; 0.6742 0.1629 0.7421; 0.8322 0.4135 0.7469; 0.6582 0.5000 0.9957; 0.8392 0.9204 0.2576; 0.6787 0.5017 0.5060; 0.8309 0.7518 0.5061; 0.6733 0.6696 0.7446; 0.8397 0.9217 0.7435", "Lu": "0.1594 0.4075 0.2450; 0.9945 0.4919 0.9845; 0.1488 0.7574 0.0080; 0.1588 0.7533 0.4951; 0.3330 0.9958 0.0142; 0.5044 0.2547 0.0102; 0.3396 0.0026 0.4806; 0.3288 0.1616 0.7408; 0.5094 0.4153 0.7456; 0.3402 0.6716 0.2372; 0.3365 0.4944 0.4922; 0.3342 0.6706 0.7612; 0.6697 0.0001 0.9973; 0.8286 0.4107 0.2527; 0.8248 0.7535 0.9929; 0.6693 0.6702 0.2543", "N": "0.9975 0.0009 0.1833; 0.1655 0.2273 0.1813; 0.9939 0.1689 0.4337; 0.1451 0.4148 0.4437; 0.9996 0.0081 0.6846; 0.1471 0.2557 0.6830; 0.9990 0.1736 0.9342; 0.1825 0.4052 0.9382; 0.9938 0.5156 0.1833; 0.1518 0.7604 0.2129; 0.9795 0.6552 0.4429; 0.1464 0.9313 0.4349; 0.9985 0.4994 0.6983; 0.1527 0.7568 0.6985; 0.9915 0.6645 0.9218; 0.1541 0.9310 0.9306; 0.3372 0.0004 0.2254; 0.5052 0.2419 0.2124; 0.3301 0.1922 0.4442; 0.5266 0.4115 0.4389; 0.3326 0.9800 0.6842; 0.5149 0.2383 0.6763; 0.3300 0.1676 0.9413; 0.4950 0.4276 0.9426; 0.3461 0.4845 0.1942; 0.5106 0.7725 0.1734; 0.3504 0.6763 0.4399; 0.5262 0.9076 0.4374; 0.3219 0.4951 0.6908; 0.5159 0.7522 0.6847; 0.3314 0.6622 0.9699; 0.4988 0.9035 0.9231; 0.6739 0.0015 0.2018; 0.8335 0.2338 0.1784; 0.6740 0.1616 0.4419; 0.8339 0.4117 0.4551; 0.6716 0.9985 0.6863; 0.8337 0.2495 0.6868; 0.6739 0.1713 0.9226; 0.8096 0.4063 0.9304; 0.6546 0.4952 0.1776; 0.8454 0.7619 0.1942; 0.6724 0.6649 0.4543; 0.8384 0.9164 0.4428; 0.6858 0.5099 0.6851; 0.8349 0.7563 0.6901; 0.6506 0.6580 0.9277; 0.8484 0.9277 0.9235"}}, "run_times": ["one phase's search with PET-MAD, and its r²SCAN+rVV10 relaxations in our DFT code (96 atoms): 214 s on 4 vCPUs (AMD EPYC).", "one phase's search with PET-MAD, and its r²SCAN+rVV10 relaxations in our DFT code (96 atoms): 116 s on 8 vCPUs (AMD EPYC).", "one phase's r²SCAN+rVV10 relaxations in our DFT code as a clamped film, with starts and steps from PET-MAD (96 atoms): 173 s on 8 vCPUs (AMD EPYC).", "one route's r²SCAN+rVV10 relaxations and elastic bands in our DFT code, with starts and steps from PET-MAD (96 atoms): 1,642 s on 8 vCPUs (Intel Xeon 6975P-C).", "r²SCAN+rVV10 single points in our DFT code, with a search for lower electronic states and Bader charges (96 atoms): 707 s on 8 vCPUs (AMD EPYC 9755).", "the phases, bands and saddle relaxed again in r²SCAN, in our DFT code, with steps from PET-MAD (96 atoms): 1,288 s on 8 vCPUs (AMD EPYC 9755).", "r²SCAN single points in our DFT code, with a search for lower electronic states (96 atoms): 120 s on 8 vCPUs (AMD EPYC 9755).", "the phases, bands and saddle relaxed again in PBEsol, in our DFT code, with steps from PET-MAD (96 atoms): 663 s on 8 vCPUs (AMD EPYC 9755).", "PBEsol single points in our DFT code, with a search for lower electronic states (96 atoms): 111 s on 8 vCPUs (AMD EPYC 9755).", "the phases, bands and saddle relaxed again in LDA, in our DFT code, with steps from PET-MAD (96 atoms): 791 s on 8 vCPUs (AMD EPYC 9755).", "LDA single points in our DFT code, with a search for lower electronic states (96 atoms): 122 s on 8 vCPUs (AMD EPYC 9755).", "HSE06 single points in our DFT code, with a search for lower electronic states (96 atoms): 39 s on one H100."]}